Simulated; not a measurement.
{"material": "amorphous La₀.₉Ba₀.₁O₁.₄₅ on 4H-SiC", "family": "amorphous insulators on GaN and silicon carbide", "design": {"channel": "4H-SiC", "host": "La", "guest": "Ba", "share": 0.1, "nitrogen": 0}, "what": "one periodic stack of partly crystallised La₀.₉Ba₀.₁O₁.₄₅ and 4H-SiC(0001), with two interfaces", "formula": "Ba3La30C120H24O60Si120", "method": "Quenched from the melt with the learned potential PET-MAD, and partly relaxed in r²SCAN with the channel's inner planes held. The barriers use this stack's line-up, HSE06 edges for the channel, and dielectric-dependent PBE0 edges for the vibrating glass. The channel is two mirrored halves, whose backs are capped with hydrogen and face each other across a gap.", "check_against_measurements": {"summary": "Barriers for holes were compared with 18 photoemission values from three groups, mostly of simple oxides on GaN. A change of insulator within one group's values was 0.63 eV off, against 1.03 eV for predicting no change, but among the metal oxides alone it was hardly better than predicting no change. Barriers for electrons failed the same check (1.6 eV off, no better than no change), and oxynitrides, the interface's own dipole and the other properties are unchecked.", "properties": {"barrier for holes": {"bar": "missed, with an error in a change of 0.63 eV, where 0.5 was allowed and predicting no change gives 1.03", "least_change_taken_as_resolved": "0.65 eV"}}, "failed": {"barrier for electrons": "an error in a change of 1.63 eV, against a bar of 0.50 and 1.60 for predicting no change"}}, "known_limit": "Against 12 measured cases on GaN and SiC, ten of this method's conduction edges were within about 0.8 eV, as often high as low. MgO's was about 3 eV too low, and that of an oxide of Al and Ti 1.5 eV too high. So a change in the barrier for electrons between insulators was no better than predicting none.", "caveats": ["By our own rule, a cell is partly crystallised if its cations' strongest Bragg peak is over half a perfect crystal's. Glassy ones have 0.15 to 0.4 of it, and some lie between.", "The hybrid's gaps of these glasses can miss those of real films by about 2 eV either way. Silica's is 9.9 eV against a measured 8.9 (Afanas'ev and Stesmans, 2000), and MgO's barriers on GaN are 2.3 eV for holes and 0.1 for electrons, against a measured 1.2 and 2.8 (Supardan and colleagues, 2019)."], "caution": "Some of these results are doubtful; see the notes after them.", "quench_ps": 13.8, "partly_crystallised": true, "strongest_bragg_peak_of_the_cations": 0.545, "barriers_ev": {"electrons": 0.107, "holes": 1.691}, "r2scan_gap_at_one_k_point_ev": 1.478, "largest_force_left_ev_angstrom": 0.065, "structure_from_learned_potential": {"lattice_angstrom": [[9.228, 5.328, 0.0], [-9.228, 5.328, 0.0], [0.0, 0.0, 46.244]], "sites_fractional": [["Si", 0.9982, 0.499, 0.5925], ["Si", 0.1683, 0.8382, 0.5936], ["Si", 0.0041, 0.0036, 0.5926], ["Si", 0.1645, 0.3327, 0.5865], ["Si", 0.3303, 0.667, 0.5945], ["Si", 0.3358, 0.175, 0.5923], ["Si", 0.4984, 0.5033, 0.5926], ["Si", 0.6688, 0.8357, 0.5935], ["Si", 0.5003, 0.0024, 0.5952], ["Si", 0.6684, 0.3365, 0.5927], ["Si", 0.8354, 0.6699, 0.5952], ["Si", 0.8368, 0.1655, 0.5926], ["C", 0.1664, 0.6686, 0.5798], ["C", 0.3357, 0.0049, 0.5799], ["C", 0.1677, 0.1674, 0.5773], ["C", 0.3328, 0.5036, 0.5784], ["C", 0.4988, 0.834, 0.5807], ["C", 0.5025, 0.3385, 0.5787], ["C", 0.6681, 0.6685, 0.5799], ["C", 0.8351, 0.9997, 0.5787], ["C", 0.6678, 0.167, 0.58], ["C", 0.8342, 0.5035, 0.5793], ["C", 0.0006, 0.8347, 0.5796], ["C", 0.9978, 0.3339, 0.5775], ["Si", 0.1668, 0.6673, 0.5387], ["Si", 0.334, 0.0008, 0.5388], ["Si", 0.1667, 0.1663, 0.5372], ["Si", 0.3334, 0.5011, 0.5377], ["Si", 0.4995, 0.8336, 0.5391], ["Si", 0.5008, 0.3343, 0.5382], ["Si", 0.6674, 0.667, 0.5388], ["Si", 0.8332, 0.9994, 0.5383], ["Si", 0.6663, 0.1662, 0.5388], ["Si", 0.8334, 0.5012, 0.5386], ["Si", 0.9997, 0.833, 0.5387], ["Si", 0.9993, 0.3333, 0.5373], ["C", 0.1667, 0.5, 0.5247], ["C", 0.3333, 0.8333, 0.5247], ["C", 0.1667, 1.0, 0.5247], ["C", 0.3333, 0.3333, 0.5247], ["C", 0.5, 0.6667, 0.5247], ["C", 0.5, 0.1667, 0.5247], ["C", 0.6667, 0.5, 0.5247], ["C", 0.8333, 0.8333, 0.5247], ["C", 0.6667, 1.0, 0.5247], ["C", 0.8333, 0.3333, 0.5247], ["C", 0.0, 0.6667, 0.5247], ["C", 0.0, 0.1667, 0.5247], ["Si", 0.1667, 0.5, 0.4837], ["Si", 0.3333, 0.8333, 0.4837], ["Si", 0.1667, 1.0, 0.4837], ["Si", 0.3333, 0.3333, 0.4837], ["Si", 0.5, 0.6667, 0.4837], ["Si", 0.5, 0.1667, 0.4837], ["Si", 0.6667, 0.5, 0.4837], ["Si", 0.8333, 0.8333, 0.4837], ["Si", 0.6667, 1.0, 0.4837], ["Si", 0.8333, 0.3333, 0.4837], ["Si", 0.0, 0.6667, 0.4837], ["Si", 0.0, 0.1667, 0.4837], ["C", 0.1667, 0.6667, 0.4701], ["C", 0.3333, 0.0, 0.4701], ["C", 0.1667, 0.1667, 0.4701], ["C", 0.3333, 0.5, 0.4701], ["C", 0.5, 0.8333, 0.4701], ["C", 0.5, 0.3333, 0.4701], ["C", 0.6667, 0.6667, 0.4701], ["C", 0.8333, 0.0, 0.4701], ["C", 0.6667, 0.1667, 0.4701], ["C", 0.8333, 0.5, 0.4701], ["C", 0.0, 0.8333, 0.4701], ["C", 0.0, 0.3333, 0.4701], ["Si", 0.1667, 0.6667, 0.4292], ["Si", 0.3333, 0.0, 0.4292], ["Si", 0.1667, 0.1667, 0.4292], ["Si", 0.3333, 0.5, 0.4292], ["Si", 0.5, 0.8333, 0.4292], ["Si", 0.5, 0.3333, 0.4292], ["Si", 0.6667, 0.6667, 0.4292], ["Si", 0.8333, 0.0, 0.4292], ["Si", 0.6667, 0.1667, 0.4292], ["Si", 0.8333, 0.5, 0.4292], ["Si", 0.0, 0.8333, 0.4292], ["Si", 0.0, 0.3333, 0.4292], ["C", 1.0, 0.5, 0.4158], ["C", 0.1667, 0.8333, 0.4158], ["C", 0.0, 0.0, 0.4158], ["C", 0.1667, 0.3333, 0.4158], ["C", 0.3333, 0.6667, 0.4158], ["C", 0.3333, 0.1667, 0.4158], ["C", 0.5, 0.5, 0.4158], ["C", 0.6667, 0.8333, 0.4158], ["C", 0.5, 1.0, 0.4158], ["C", 0.6667, 0.3333, 0.4158], ["C", 0.8333, 0.6667, 0.4158], ["C", 0.8333, 0.1667, 0.4158], ["Si", 1.0, 0.5, 0.3748], ["Si", 0.1667, 0.8333, 0.3748], ["Si", 0.0, 0.0, 0.3748], ["Si", 0.1667, 0.3333, 0.3748], ["Si", 0.3333, 0.6667, 0.3748], ["Si", 0.3333, 0.1667, 0.3748], ["Si", 0.5, 0.5, 0.3748], ["Si", 0.6667, 0.8333, 0.3748], ["Si", 0.5, 1.0, 0.3748], ["Si", 0.6667, 0.3333, 0.3748], ["Si", 0.8333, 0.6667, 0.3748], ["Si", 0.8333, 0.1667, 0.3748], ["C", 0.1667, 0.6667, 0.3612], ["C", 0.3333, 0.0, 0.3612], ["C", 0.1667, 0.1667, 0.3612], ["C", 0.3333, 0.5, 0.3612], ["C", 0.5, 0.8333, 0.3612], ["C", 0.5, 0.3333, 0.3612], ["C", 0.6667, 0.6667, 0.3612], ["C", 0.8333, 0.0, 0.3612], ["C", 0.6667, 0.1667, 0.3612], ["C", 0.8333, 0.5, 0.3612], ["C", 0.0, 0.8333, 0.3612], ["C", 0.0, 0.3333, 0.3612], ["H", 0.1667, 0.6667, 0.338], ["H", 0.3333, 0.0, 0.338], ["H", 0.1667, 0.1667, 0.338], ["H", 0.3333, 0.5, 0.338], ["H", 0.5, 0.8333, 0.338], ["H", 0.5, 0.3333, 0.338], ["H", 0.6667, 0.6667, 0.338], ["H", 0.8333, 0.0, 0.338], ["H", 0.6667, 0.1667, 0.338], ["H", 0.8333, 0.5, 0.338], ["H", 0.0, 0.8333, 0.338], ["H", 0.0, 0.3333, 0.338], ["Si", 0.996, 0.49, 0.9988], ["Si", 0.1635, 0.8305, 0.9996], ["Si", 0.9967, 0.999, 0.9972], ["Si", 0.1668, 0.3309, 0.999], ["Si", 0.3309, 0.6655, 0.9977], ["Si", 0.3318, 0.1666, 0.9988], ["Si", 0.506, 0.5035, 0.9988], ["Si", 0.6632, 0.836, 0.9987], ["Si", 0.4952, 0.0058, 0.0011], ["Si", 0.6663, 0.3326, 0.0104], ["Si", 0.835, 0.663, 0.9979], ["Si", 0.827, 0.1638, 0.0008], ["C", 0.1624, 0.6614, 0.0122], ["C", 0.3275, 0.9997, 0.014], ["C", 0.1649, 0.1644, 0.0125], ["C", 0.3352, 0.5001, 0.0121], ["C", 0.4956, 0.8348, 0.0126], ["C", 0.4983, 0.3332, 0.0136], ["C", 0.6697, 0.6691, 0.0123], ["C", 0.8319, 0.9994, 0.0128], ["C", 0.6645, 0.1652, 0.0159], ["C", 0.8352, 0.4993, 0.0141], ["C", 0.9972, 0.8323, 0.0123], ["C", 0.9988, 0.3287, 0.0135], ["Si", 0.1663, 0.6656, 0.0537], ["Si", 0.3314, 0.9994, 0.0545], ["Si", 0.1656, 0.1655, 0.0538], ["Si", 0.3338, 0.5007, 0.0536], ["Si", 0.4986, 0.8329, 0.0538], ["Si", 0.4984, 0.3333, 0.0554], ["Si", 0.6675, 0.668, 0.0536], ["Si", 0.8338, 0.9996, 0.0539], ["Si", 0.6665, 0.1654, 0.0563], ["Si", 0.8351, 0.5014, 0.0554], ["Si", 0.9993, 0.8338, 0.0536], ["Si", 0.0006, 0.3327, 0.0543], ["C", 0.1667, 0.5, 0.0679], ["C", 0.3333, 0.8333, 0.0679], ["C", 0.1667, 1.0, 0.0679], ["C", 0.3333, 0.3333, 0.0679], ["C", 0.5, 0.6667, 0.0679], ["C", 0.5, 0.1667, 0.0679], ["C", 0.6667, 0.5, 0.0679], ["C", 0.8333, 0.8333, 0.0679], ["C", 0.6667, 1.0, 0.0679], ["C", 0.8333, 0.3333, 0.0679], ["C", 0.0, 0.6667, 0.0679], ["C", 0.0, 0.1667, 0.0679], ["Si", 0.1667, 0.5, 0.1089], ["Si", 0.3333, 0.8333, 0.1089], ["Si", 0.1667, 1.0, 0.1089], ["Si", 0.3333, 0.3333, 0.1089], ["Si", 0.5, 0.6667, 0.1089], ["Si", 0.5, 0.1667, 0.1089], ["Si", 0.6667, 0.5, 0.1089], ["Si", 0.8333, 0.8333, 0.1089], ["Si", 0.6667, 1.0, 0.1089], ["Si", 0.8333, 0.3333, 0.1089], ["Si", 0.0, 0.6667, 0.1089], ["Si", 0.0, 0.1667, 0.1089], ["C", 0.1667, 0.6667, 0.1225], ["C", 0.3333, 0.0, 0.1225], ["C", 0.1667, 0.1667, 0.1225], ["C", 0.3333, 0.5, 0.1225], ["C", 0.5, 0.8333, 0.1225], ["C", 0.5, 0.3333, 0.1225], ["C", 0.6667, 0.6667, 0.1225], ["C", 0.8333, 0.0, 0.1225], ["C", 0.6667, 0.1667, 0.1225], ["C", 0.8333, 0.5, 0.1225], ["C", 0.0, 0.8333, 0.1225], ["C", 0.0, 0.3333, 0.1225], ["Si", 0.1667, 0.6667, 0.1634], ["Si", 0.3333, 0.0, 0.1634], ["Si", 0.1667, 0.1667, 0.1634], ["Si", 0.3333, 0.5, 0.1634], ["Si", 0.5, 0.8333, 0.1634], ["Si", 0.5, 0.3333, 0.1634], ["Si", 0.6667, 0.6667, 0.1634], ["Si", 0.8333, 0.0, 0.1634], ["Si", 0.6667, 0.1667, 0.1634], ["Si", 0.8333, 0.5, 0.1634], ["Si", 0.0, 0.8333, 0.1634], ["Si", 0.0, 0.3333, 0.1634], ["C", 1.0, 0.5, 0.1768], ["C", 0.1667, 0.8333, 0.1768], ["C", 0.0, 0.0, 0.1768], ["C", 0.1667, 0.3333, 0.1768], ["C", 0.3333, 0.6667, 0.1768], ["C", 0.3333, 0.1667, 0.1768], ["C", 0.5, 0.5, 0.1768], ["C", 0.6667, 0.8333, 0.1768], ["C", 0.5, 1.0, 0.1768], ["C", 0.6667, 0.3333, 0.1768], ["C", 0.8333, 0.6667, 0.1768], ["C", 0.8333, 0.1667, 0.1768], ["Si", 1.0, 0.5, 0.2178], ["Si", 0.1667, 0.8333, 0.2178], ["Si", 0.0, 0.0, 0.2178], ["Si", 0.1667, 0.3333, 0.2178], ["Si", 0.3333, 0.6667, 0.2178], ["Si", 0.3333, 0.1667, 0.2178], ["Si", 0.5, 0.5, 0.2178], ["Si", 0.6667, 0.8333, 0.2178], ["Si", 0.5, 1.0, 0.2178], ["Si", 0.6667, 0.3333, 0.2178], ["Si", 0.8333, 0.6667, 0.2178], ["Si", 0.8333, 0.1667, 0.2178], ["C", 0.1667, 0.6667, 0.2314], ["C", 0.3333, 0.0, 0.2314], ["C", 0.1667, 0.1667, 0.2314], ["C", 0.3333, 0.5, 0.2314], ["C", 0.5, 0.8333, 0.2314], ["C", 0.5, 0.3333, 0.2314], ["C", 0.6667, 0.6667, 0.2314], ["C", 0.8333, 0.0, 0.2314], ["C", 0.6667, 0.1667, 0.2314], ["C", 0.8333, 0.5, 0.2314], ["C", 0.0, 0.8333, 0.2314], ["C", 0.0, 0.3333, 0.2314], ["H", 0.1667, 0.6667, 0.2546], ["H", 0.3333, 0.0, 0.2546], ["H", 0.1667, 0.1667, 0.2546], ["H", 0.3333, 0.5, 0.2546], ["H", 0.5, 0.8333, 0.2546], ["H", 0.5, 0.3333, 0.2546], ["H", 0.6667, 0.6667, 0.2546], ["H", 0.8333, 0.0, 0.2546], ["H", 0.6667, 0.1667, 0.2546], ["H", 0.8333, 0.5, 0.2546], ["H", 0.0, 0.8333, 0.2546], ["H", 0.0, 0.3333, 0.2546], ["O", 0.6975, 0.0414, 0.687], ["La", 0.605, 0.4652, 0.663], ["O", 0.7997, 0.5702, 0.8107], ["O", 0.6092, 0.4563, 0.7481], ["O", 0.4775, 0.5037, 0.6274], ["O", 0.3134, 0.8367, 0.6858], ["La", 0.2323, 0.8424, 0.734], ["O", 0.0454, 0.8661, 0.8276], ["O", 0.4747, 0.9024, 0.745], ["La", 0.0653, 0.6331, 0.9273], ["O", 0.5007, 0.0445, 0.9672], ["O", 0.8316, 0.5032, 0.6889], ["La", 0.0707, 0.4073, 0.862], ["O", 0.7405, 0.7665, 0.855], ["O", 0.2273, 0.0911, 0.8813], ["La", 0.5968, 0.12, 0.724], ["O", 0.2541, 0.8849, 0.7875], ["O", 0.1733, 0.8445, 0.6287], ["O", 0.3972, 0.287, 0.8031], ["La", 0.1696, 0.0536, 0.7899], ["La", 0.7633, 0.7723, 0.8038], ["La", 0.19, 0.0062, 0.9319], ["O", 0.6547, 0.8436, 0.9639], ["La", 0.2217, 0.4016, 0.6501], ["O", 0.0844, 0.1651, 0.8237], ["O", 0.022, 0.0183, 0.6272], ["La", 0.6873, 0.1337, 0.8612], ["O", 0.7653, 0.2453, 0.7602], ["La", 0.6413, 0.3509, 0.7911], ["O", 0.8948, 0.4503, 0.8893], ["Ba", 0.0394, 0.429, 0.7352], ["O", 0.0761, 0.4361, 0.6813], ["O", 0.997, 0.0018, 0.9612], ["O", 0.3288, 0.6631, 0.9621], ["O", 0.1698, 0.2869, 0.7596], ["La", 0.061, 0.6569, 0.6635], ["O", 0.3525, 0.3635, 0.6841], ["La", 0.7882, 0.5606, 0.8654], ["O", 0.274, 0.8482, 0.9094], ["O", 0.0228, 0.8303, 0.693], ["La", 0.4533, 0.8463, 0.7926], ["O", 0.9942, 0.4818, 0.6272], ["La", 0.4961, 0.8965, 0.9325], ["O", 0.6796, 0.6963, 0.6875], ["La", 0.3279, 0.0492, 0.662], ["O", 0.6272, 0.3014, 0.8424], ["O", 0.3178, 0.4538, 0.854], ["O", 0.1657, 0.328, 0.9636], ["O", 0.9272, 0.945, 0.7728], ["La", 0.8186, 0.6514, 0.7239], ["La", 0.8709, 0.8883, 0.6628], ["La", 0.3589, 0.4928, 0.9306], ["O", 0.9974, 0.3871, 0.8114], ["O", 0.3388, 0.0936, 0.7358], ["O", 0.6709, 0.3411, 0.6278], ["O", 0.3435, 0.1816, 0.9636], ["La", 0.4071, 0.2953, 0.8575], ["Ba", 0.6325, 0.317, 0.9395], ["O", 0.5461, 0.2226, 0.6837], ["O", 0.7164, 0.9827, 0.8129], ["O", 0.5224, 0.4989, 0.9638], ["O", 0.3337, 0.1956, 0.6269], ["La", 0.9817, 0.9915, 0.8615], ["O", 0.1934, 0.6511, 0.8437], ["Ba", 0.7567, 0.7492, 0.9278], ["La", 0.7947, 0.2733, 0.6615], ["O", 0.6748, 0.8414, 0.6287], ["La", 0.3719, 0.3187, 0.7312], ["O", 0.4712, 0.9216, 0.8486], ["O", 0.8386, 0.6751, 0.6308], ["O", 0.5049, 0.7094, 0.9067], ["O", 0.1447, 0.4617, 0.9108], ["La", 0.273, 0.4414, 0.8001], ["La", 0.9025, 0.1558, 0.7879], ["O", 0.8432, 0.6391, 0.9634], ["O", 0.0036, 0.647, 0.7496], ["La", 0.0568, 0.6405, 0.8003], ["La", 0.5141, 0.8297, 0.6649], ["O", 0.3204, 0.6506, 0.6302], ["O", 0.9757, 0.463, 0.9639], ["O", 0.6107, 0.1159, 0.9054], ["O", 0.4962, 0.0001, 0.6309], ["O", 0.9167, 0.1569, 0.8825], ["O", 0.2416, 0.6142, 0.7744], ["La", 0.9633, 0.242, 0.9328], ["La", 0.4898, 0.7057, 0.8582], ["O", 0.7978, 0.162, 0.9664], ["O", 0.5728, 0.4558, 0.8928], ["O", 0.1651, 0.83, 0.9643], ["O", 0.5049, 0.6598, 0.8063], ["O", 0.9856, 0.7844, 0.8955], ["La", 0.237, 0.8711, 0.8617], ["O", 0.8582, 0.1698, 0.6271]]}, "structure_after_r2scan": {"lattice_angstrom": [[9.228, 5.328, 0.0], [-9.228, 5.328, 0.0], [0.0, 0.0, 46.244]], "sites_fractional": [["Si", 0.999, 0.5002, 0.5922], ["Si", 0.1674, 0.8369, 0.5938], ["Si", 0.004, 0.0062, 0.5924], ["Si", 0.1655, 0.3335, 0.5815], ["Si", 0.3305, 0.6665, 0.5953], ["Si", 0.3376, 0.1742, 0.5931], ["Si", 0.5016, 0.502, 0.5924], ["Si", 0.6709, 0.8346, 0.5933], ["Si", 0.502, 0.0, 0.5949], ["Si", 0.6689, 0.334, 0.5931], ["Si", 0.8344, 0.6667, 0.5939], ["Si", 0.8366, 0.1639, 0.592], ["C", 0.1674, 0.6688, 0.58], ["C", 0.3359, 0.0038, 0.5804], ["C", 0.1702, 0.1688, 0.5775], ["C", 0.3336, 0.5025, 0.5789], ["C", 0.4998, 0.832, 0.5808], ["C", 0.5032, 0.3364, 0.579], ["C", 0.6681, 0.6673, 0.5793], ["C", 0.8352, 0.9995, 0.5783], ["C", 0.6683, 0.1659, 0.5799], ["C", 0.834, 0.501, 0.579], ["C", 0.0008, 0.8356, 0.5798], ["C", 0.9991, 0.3342, 0.5774], ["Si", 0.167, 0.6679, 0.5389], ["Si", 0.3344, 0.0008, 0.5391], ["Si", 0.1672, 0.1657, 0.5367], ["Si", 0.3343, 0.5017, 0.5372], ["Si", 0.4995, 0.8333, 0.5393], ["Si", 0.5014, 0.3338, 0.5384], ["Si", 0.6676, 0.6667, 0.5386], ["Si", 0.8327, 0.9988, 0.5381], ["Si", 0.6661, 0.1656, 0.5388], ["Si", 0.8333, 0.5008, 0.5385], ["Si", 0.9993, 0.833, 0.5388], ["Si", 0.9986, 0.3334, 0.5367], ["C", 0.1667, 0.5, 0.5247], ["C", 0.3333, 0.8333, 0.5247], ["C", 0.1667, 1.0, 0.5247], ["C", 0.3333, 0.3333, 0.5247], ["C", 0.5, 0.6667, 0.5247], ["C", 0.5, 0.1667, 0.5247], ["C", 0.6667, 0.5, 0.5247], ["C", 0.8333, 0.8333, 0.5247], ["C", 0.6667, 1.0, 0.5247], ["C", 0.8333, 0.3333, 0.5247], ["C", 0.0, 0.6667, 0.5247], ["C", 0.0, 0.1667, 0.5247], ["Si", 0.1667, 0.5, 0.4837], ["Si", 0.3333, 0.8333, 0.4837], ["Si", 0.1667, 1.0, 0.4837], ["Si", 0.3333, 0.3333, 0.4837], ["Si", 0.5, 0.6667, 0.4837], ["Si", 0.5, 0.1667, 0.4837], ["Si", 0.6667, 0.5, 0.4837], ["Si", 0.8333, 0.8333, 0.4837], ["Si", 0.6667, 1.0, 0.4837], ["Si", 0.8333, 0.3333, 0.4837], ["Si", 0.0, 0.6667, 0.4837], ["Si", 0.0, 0.1667, 0.4837], ["C", 0.1667, 0.6667, 0.4701], ["C", 0.3333, 0.0, 0.4701], ["C", 0.1667, 0.1667, 0.4701], ["C", 0.3333, 0.5, 0.4701], ["C", 0.5, 0.8333, 0.4701], ["C", 0.5, 0.3333, 0.4701], ["C", 0.6667, 0.6667, 0.4701], ["C", 0.8333, 0.0, 0.4701], ["C", 0.6667, 0.1667, 0.4701], ["C", 0.8333, 0.5, 0.4701], ["C", 0.0, 0.8333, 0.4701], ["C", 0.0, 0.3333, 0.4701], ["Si", 0.1667, 0.6667, 0.4292], ["Si", 0.3333, 0.0, 0.4292], ["Si", 0.1667, 0.1667, 0.4292], ["Si", 0.3333, 0.5, 0.4292], ["Si", 0.5, 0.8333, 0.4292], ["Si", 0.5, 0.3333, 0.4292], ["Si", 0.6667, 0.6667, 0.4292], ["Si", 0.8333, 0.0, 0.4292], ["Si", 0.6667, 0.1667, 0.4292], ["Si", 0.8333, 0.5, 0.4292], ["Si", 0.0, 0.8333, 0.4292], ["Si", 0.0, 0.3333, 0.4292], ["C", 1.0, 0.5, 0.4158], ["C", 0.1667, 0.8333, 0.4158], ["C", 0.0, 0.0, 0.4158], ["C", 0.1667, 0.3333, 0.4158], ["C", 0.3333, 0.6667, 0.4158], ["C", 0.3333, 0.1667, 0.4158], ["C", 0.5, 0.5, 0.4158], ["C", 0.6667, 0.8333, 0.4158], ["C", 0.5, 1.0, 0.4158], ["C", 0.6667, 0.3333, 0.4158], ["C", 0.8333, 0.6667, 0.4158], ["C", 0.8333, 0.1667, 0.4158], ["Si", 1.0, 0.5, 0.3748], ["Si", 0.1667, 0.8333, 0.3748], ["Si", 0.0, 0.0, 0.3748], ["Si", 0.1667, 0.3333, 0.3748], ["Si", 0.3333, 0.6667, 0.3748], ["Si", 0.3333, 0.1667, 0.3748], ["Si", 0.5, 0.5, 0.3748], ["Si", 0.6667, 0.8333, 0.3748], ["Si", 0.5, 1.0, 0.3748], ["Si", 0.6667, 0.3333, 0.3748], ["Si", 0.8333, 0.6667, 0.3748], ["Si", 0.8333, 0.1667, 0.3748], ["C", 0.1667, 0.6667, 0.3612], ["C", 0.3333, 0.0, 0.3612], ["C", 0.1667, 0.1667, 0.3612], ["C", 0.3333, 0.5, 0.3612], ["C", 0.5, 0.8333, 0.3612], ["C", 0.5, 0.3333, 0.3612], ["C", 0.6667, 0.6667, 0.3612], ["C", 0.8333, 0.0, 0.3612], ["C", 0.6667, 0.1667, 0.3612], ["C", 0.8333, 0.5, 0.3612], ["C", 0.0, 0.8333, 0.3612], ["C", 0.0, 0.3333, 0.3612], ["H", 0.1667, 0.6667, 0.338], ["H", 0.3333, 0.0, 0.338], ["H", 0.1667, 0.1667, 0.338], ["H", 0.3333, 0.5, 0.338], ["H", 0.5, 0.8333, 0.338], ["H", 0.5, 0.3333, 0.338], ["H", 0.6667, 0.6667, 0.338], ["H", 0.8333, 0.0, 0.338], ["H", 0.6667, 0.1667, 0.338], ["H", 0.8333, 0.5, 0.338], ["H", 0.0, 0.8333, 0.338], ["H", 0.0, 0.3333, 0.338], ["Si", 0.9963, 0.4908, 0.9994], ["Si", 0.1631, 0.83, 0.0001], ["Si", 0.9999, 0.9975, 0.9971], ["Si", 0.1631, 0.3293, 0.9983], ["Si", 0.3317, 0.667, 0.9982], ["Si", 0.3325, 0.1683, 0.9993], ["Si", 0.508, 0.5021, 0.9996], ["Si", 0.6655, 0.8337, 0.9997], ["Si", 0.4939, 0.0051, 0.0006], ["Si", 0.6663, 0.3311, 0.0108], ["Si", 0.8336, 0.6625, 0.999], ["Si", 0.8293, 0.1619, 0.0004], ["C", 0.1633, 0.6619, 0.0127], ["C", 0.3276, 0.9997, 0.0141], ["C", 0.1651, 0.1652, 0.0126], ["C", 0.3348, 0.4991, 0.0116], ["C", 0.4973, 0.8354, 0.0127], ["C", 0.4993, 0.3324, 0.0145], ["C", 0.6693, 0.6678, 0.0135], ["C", 0.8341, 0.9984, 0.013], ["C", 0.665, 0.164, 0.0154], ["C", 0.8342, 0.498, 0.0145], ["C", 0.9976, 0.831, 0.0129], ["C", 0.9981, 0.3286, 0.0136], ["Si", 0.1664, 0.6655, 0.0538], ["Si", 0.3312, 0.9993, 0.0544], ["Si", 0.1654, 0.1655, 0.0535], ["Si", 0.3336, 0.5003, 0.0533], ["Si", 0.4987, 0.8332, 0.0537], ["Si", 0.4985, 0.333, 0.0556], ["Si", 0.6675, 0.6677, 0.0541], ["Si", 0.8346, 0.9997, 0.0538], ["Si", 0.6665, 0.1652, 0.056], ["Si", 0.8347, 0.5008, 0.0556], ["Si", 0.9991, 0.8336, 0.0537], ["Si", 0.0005, 0.3323, 0.0541], ["C", 0.1667, 0.5, 0.0679], ["C", 0.3333, 0.8333, 0.0679], ["C", 0.1667, 1.0, 0.0679], ["C", 0.3333, 0.3333, 0.0679], ["C", 0.5, 0.6667, 0.0679], ["C", 0.5, 0.1667, 0.0679], ["C", 0.6667, 0.5, 0.0679], ["C", 0.8333, 0.8333, 0.0679], ["C", 0.6667, 1.0, 0.0679], ["C", 0.8333, 0.3333, 0.0679], ["C", 0.0, 0.6667, 0.0679], ["C", 0.0, 0.1667, 0.0679], ["Si", 0.1667, 0.5, 0.1089], ["Si", 0.3333, 0.8333, 0.1089], ["Si", 0.1667, 1.0, 0.1089], ["Si", 0.3333, 0.3333, 0.1089], ["Si", 0.5, 0.6667, 0.1089], ["Si", 0.5, 0.1667, 0.1089], ["Si", 0.6667, 0.5, 0.1089], ["Si", 0.8333, 0.8333, 0.1089], ["Si", 0.6667, 1.0, 0.1089], ["Si", 0.8333, 0.3333, 0.1089], ["Si", 0.0, 0.6667, 0.1089], ["Si", 0.0, 0.1667, 0.1089], ["C", 0.1667, 0.6667, 0.1225], ["C", 0.3333, 0.0, 0.1225], ["C", 0.1667, 0.1667, 0.1225], ["C", 0.3333, 0.5, 0.1225], ["C", 0.5, 0.8333, 0.1225], ["C", 0.5, 0.3333, 0.1225], ["C", 0.6667, 0.6667, 0.1225], ["C", 0.8333, 0.0, 0.1225], ["C", 0.6667, 0.1667, 0.1225], ["C", 0.8333, 0.5, 0.1225], ["C", 0.0, 0.8333, 0.1225], ["C", 0.0, 0.3333, 0.1225], ["Si", 0.1667, 0.6667, 0.1634], ["Si", 0.3333, 0.0, 0.1634], ["Si", 0.1667, 0.1667, 0.1634], ["Si", 0.3333, 0.5, 0.1634], ["Si", 0.5, 0.8333, 0.1634], ["Si", 0.5, 0.3333, 0.1634], ["Si", 0.6667, 0.6667, 0.1634], ["Si", 0.8333, 0.0, 0.1634], ["Si", 0.6667, 0.1667, 0.1634], ["Si", 0.8333, 0.5, 0.1634], ["Si", 0.0, 0.8333, 0.1634], ["Si", 0.0, 0.3333, 0.1634], ["C", 1.0, 0.5, 0.1768], ["C", 0.1667, 0.8333, 0.1768], ["C", 0.0, 0.0, 0.1768], ["C", 0.1667, 0.3333, 0.1768], ["C", 0.3333, 0.6667, 0.1768], ["C", 0.3333, 0.1667, 0.1768], ["C", 0.5, 0.5, 0.1768], ["C", 0.6667, 0.8333, 0.1768], ["C", 0.5, 1.0, 0.1768], ["C", 0.6667, 0.3333, 0.1768], ["C", 0.8333, 0.6667, 0.1768], ["C", 0.8333, 0.1667, 0.1768], ["Si", 1.0, 0.5, 0.2178], ["Si", 0.1667, 0.8333, 0.2178], ["Si", 0.0, 0.0, 0.2178], ["Si", 0.1667, 0.3333, 0.2178], ["Si", 0.3333, 0.6667, 0.2178], ["Si", 0.3333, 0.1667, 0.2178], ["Si", 0.5, 0.5, 0.2178], ["Si", 0.6667, 0.8333, 0.2178], ["Si", 0.5, 1.0, 0.2178], ["Si", 0.6667, 0.3333, 0.2178], ["Si", 0.8333, 0.6667, 0.2178], ["Si", 0.8333, 0.1667, 0.2178], ["C", 0.1667, 0.6667, 0.2314], ["C", 0.3333, 0.0, 0.2314], ["C", 0.1667, 0.1667, 0.2314], ["C", 0.3333, 0.5, 0.2314], ["C", 0.5, 0.8333, 0.2314], ["C", 0.5, 0.3333, 0.2314], ["C", 0.6667, 0.6667, 0.2314], ["C", 0.8333, 0.0, 0.2314], ["C", 0.6667, 0.1667, 0.2314], ["C", 0.8333, 0.5, 0.2314], ["C", 0.0, 0.8333, 0.2314], ["C", 0.0, 0.3333, 0.2314], ["H", 0.1667, 0.6667, 0.2546], ["H", 0.3333, 0.0, 0.2546], ["H", 0.1667, 0.1667, 0.2546], ["H", 0.3333, 0.5, 0.2546], ["H", 0.5, 0.8333, 0.2546], ["H", 0.5, 0.3333, 0.2546], ["H", 0.6667, 0.6667, 0.2546], ["H", 0.8333, 0.0, 0.2546], ["H", 0.6667, 0.1667, 0.2546], ["H", 0.8333, 0.5, 0.2546], ["H", 0.0, 0.8333, 0.2546], ["H", 0.0, 0.3333, 0.2546], ["O", 0.6976, 0.0503, 0.6867], ["La", 0.6154, 0.4687, 0.663], ["O", 0.8387, 0.57, 0.8103], ["O", 0.6418, 0.4417, 0.7456], ["O", 0.4827, 0.5017, 0.6272], ["O", 0.3343, 0.8235, 0.687], ["La", 0.287, 0.8343, 0.7373], ["O", 0.0703, 0.8713, 0.8269], ["O", 0.532, 0.9323, 0.7482], ["La", 0.1019, 0.6443, 0.9285], ["O", 0.4941, 0.0409, 0.9666], ["O", 0.8508, 0.5015, 0.6878], ["La", 0.114, 0.4027, 0.8587], ["O", 0.7969, 0.7835, 0.8568], ["O", 0.2741, 0.0979, 0.8802], ["La", 0.6334, 0.1434, 0.7256], ["O", 0.3038, 0.8867, 0.7978], ["O", 0.1687, 0.841, 0.6291], ["O", 0.4404, 0.2941, 0.8015], ["La", 0.2154, 0.0542, 0.7899], ["La", 0.8192, 0.7835, 0.8051], ["La", 0.2185, 0.0123, 0.9325], ["O", 0.6599, 0.8327, 0.965], ["La", 0.2297, 0.3794, 0.6486], ["O", 0.1298, 0.1729, 0.823], ["O", 0.029, 0.0358, 0.6267], ["La", 0.7099, 0.1061, 0.8599], ["O", 0.8189, 0.2617, 0.7598], ["La", 0.6819, 0.3528, 0.7905], ["O", 0.8884, 0.4566, 0.9044], ["Ba", 0.0832, 0.4331, 0.7337], ["O", 0.0798, 0.4124, 0.6789], ["O", 0.0068, 0.9931, 0.9616], ["O", 0.329, 0.6688, 0.9625], ["O", 0.2109, 0.2929, 0.7571], ["La", 0.0925, 0.6511, 0.6637], ["O", 0.3653, 0.3873, 0.6843], ["La", 0.8586, 0.585, 0.8671], ["O", 0.314, 0.8666, 0.9104], ["O", 0.0449, 0.8226, 0.6905], ["La", 0.5112, 0.8592, 0.7956], ["O", 0.9936, 0.481, 0.6268], ["La", 0.5356, 0.9125, 0.9334], ["O", 0.6989, 0.6988, 0.6876], ["La", 0.3484, 0.0395, 0.661], ["O", 0.6546, 0.2719, 0.8402], ["O", 0.3489, 0.4576, 0.849], ["O", 0.155, 0.3287, 0.9629], ["O", 0.9713, 0.9542, 0.7727], ["La", 0.8523, 0.6518, 0.7234], ["La", 0.896, 0.8664, 0.6597], ["La", 0.3633, 0.4997, 0.9351], ["O", 0.0798, 0.4111, 0.807], ["O", 0.3598, 0.0799, 0.7422], ["O", 0.6688, 0.333, 0.6283], ["O", 0.3477, 0.1907, 0.9644], ["La", 0.4501, 0.2986, 0.8547], ["Ba", 0.665, 0.3524, 0.9395], ["O", 0.5315, 0.2301, 0.6884], ["O", 0.7704, 0.0046, 0.8147], ["O", 0.5301, 0.4953, 0.965], ["O", 0.3324, 0.1917, 0.628], ["La", 0.0277, 0.0058, 0.8617], ["O", 0.1088, 0.6231, 0.8524], ["Ba", 0.796, 0.7754, 0.929], ["La", 0.8135, 0.2786, 0.6607], ["O", 0.6848, 0.8397, 0.6283], ["La", 0.4043, 0.3063, 0.7285], ["O", 0.4938, 0.8802, 0.8506], ["O", 0.8335, 0.6649, 0.6294], ["O", 0.5292, 0.7109, 0.9097], ["O", 0.1673, 0.4684, 0.9074], ["La", 0.3315, 0.4556, 0.7958], ["La", 0.9546, 0.1645, 0.7864], ["O", 0.8357, 0.6357, 0.9647], ["O", 0.0426, 0.6545, 0.749], ["La", 0.0946, 0.6419, 0.7999], ["La", 0.5394, 0.8253, 0.6663], ["O", 0.3193, 0.6455, 0.6307], ["O", 0.9762, 0.4694, 0.9645], ["O", 0.6861, 0.1258, 0.9074], ["O", 0.5, 0.995, 0.6305], ["O", 0.9513, 0.1698, 0.8794], ["O", 0.2993, 0.6433, 0.7711], ["La", 0.946, 0.2654, 0.9285], ["La", 0.5478, 0.6826, 0.8624], ["O", 0.8016, 0.1541, 0.966], ["O", 0.6084, 0.4849, 0.8842], ["O", 0.1638, 0.8286, 0.9649], ["O", 0.5597, 0.6712, 0.8069], ["O", 0.0265, 0.7993, 0.8967], ["La", 0.268, 0.8677, 0.8622], ["O", 0.8626, 0.1711, 0.6262]]}, "definitions": "The barrier for holes is the channel's valence edge less the insulator's, and that for electrons is the insulator's conduction edge less the channel's. By our own rule, the glass's valence edge passes over one filled level for every 20 anions, which in oxides usually puts it 0.2 to 0.7 eV under the highest, and with nitrogen can put it further. Its conduction edge passes over up to as many empty levels that are spread over fewer than ten atoms.", "notes_on_the_results": {"caveats": ["Half or more of this design's stacks partly crystallised, so its mean barriers aren't those of a wholly amorphous insulator."]}, "run_times": ["r²SCAN and HSE06 on the channel's crystal (8 atoms): 8 s on 16 vCPUs (Intel Xeon).", "melt, quench and vibrations of the glass with PET-MAD, 6 runs (93 atoms): 1,016 to 1,353 s each on 4 vCPUs (AMD EPYC).", "r²SCAN relaxation of the glass in the DFT code, 6 runs (93 atoms): 208 to 926 s each on 16 vCPUs (Intel Xeon).", "levels of the glass in the DFT code, once with HSE06 and twice with dielectric-dependent PBE0, 6 runs (93 atoms): 450 to 1,566 s each on 16 vCPUs (Intel Xeon).", "melt and quench of the insulator on the channel with PET-MAD, 10 runs (261 atoms): 1,028 to 2,006 s each on 16 vCPUs (AMD EPYC).", "r²SCAN relaxation of the stack in the DFT code, 10 runs (357 atoms): 230 to 649 s each on 16 vCPUs (Intel Xeon)."]}